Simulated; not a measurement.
{"formula": "NbRhP", "space_group": "P-62m", "property": "plasma frequency and Fermi velocity", "method": {"name": "r²SCAN", "program": "The DFT code and BoltzTraP2 26.3.1", "known_error": "In our tests on 28 metals, its plasma frequencies missed the measured ones by 13% in the median and were mostly too high, most of all in the magnets Fe and FeSn, at 1.7 and 2.6 times the measured."}, "notes": ["BoltzTraP2 interpolated the bands from 351 irreducible k-points. The sums over the Fermi surface are at 300 K, without spin–orbit coupling. The plasma frequency is Drude's, unscreened. All electrons are taken to have one mean free path λ, which isn't calculated. Correlations that make electrons heavier are left out."], "caution": "The crystal's structure or ground state is in some doubt; see the notes after the results.", "values": {"plasma_frequency_eV": 2.27, "rms_fermi_velocity_1e5_m_per_s": 2.53, "resistivity_times_mean_free_path_1e-16_ohm_m2": 26.5, "lowest_plasma_frequency_eV": 2.15, "highest_plasma_frequency_eV": 2.5, "resistivity_times_mean_free_path_along_best_axis_1e-16_ohm_m2": 23.7, "resistivity_times_mean_free_path_along_worst_axis_1e-16_ohm_m2": 28.2}, "structure": {"cell": {"a": 6.255, "c": 3.793}, "sites": [["Nb", "3f", 0.4021, 0, 0], ["Rh", "3g", 0.7339, 0, 0.5], ["P", "1a", 0, 0, 0], ["P", "2d", "1/3", "2/3", 0.5]], "relaxed_in": "r²SCAN", "starting_structure": "a calculated one from the Open Quantum Materials Database"}, "ground_state": {"method": "r²SCAN", "program": "dft", "energy_above_hull_meV_per_atom": 26, "magnetic_order": "none"}, "notes_on_the_results": {"notes": ["The plasma frequency is 2.15 eV in the ab plane and 2.50 along c, with a root mean square of 2.27. On their own k-mesh, these sums have 0.44 states per eV and atom at the Fermi level.", "The resistivity times λ is 28.2 × 10⁻¹⁶ Ω m² in the ab plane and 23.7 along c, with a harmonic mean of 26.5.", "The remaining notes are on the crystal's structure and ground state.", "The crystal lies 26 meV per atom above another structure of this formula, one from the Materials Project in space group Pnma."]}, "run_times": {"this_property": ["r²SCAN single point with band energies, 2 runs (9 atoms, 539 k-points): 33 s (bands at 70 k-points) and 43 s (bands at 144 k-points) on 4 vCPUs (Intel Xeon).", "r²SCAN single point with band energies, 3 runs (9 atoms, 539 k-points): from 11 s (bands at 351 k-points) to 23 s (bands at 320 k-points) on 16 vCPUs, summing to 47 s.", "BoltzTraP2, band interpolation and Boltzmann transport, 3 runs (9 atoms, 5 bands): from 3 s (70 irreducible k-points) to 4 s (351 irreducible k-points) on 4 vCPUs (AMD EPYC), summing to 10 s.", "Together these used 18 vCPU-minutes."]}}